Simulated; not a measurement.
{"formula": "Y3SeBr7", "space_group": "P3m1", "property": "refractive index and optical absorption", "method": {"name": "r²SCAN+rVV10 by independent particles, moved to HSE06's gap, without excitons, local fields, phonons or spin–orbit coupling", "program": "dft", "known_error": "In our tests on 54 crystals with direct gaps over 1.2 eV, it missed the refractive index measured below the gap by 3% on average, while Abbe numbers were about a quarter too high, and absorption near the edge was often only half the measured."}, "notes": ["Local fields would lower the index and the absorption most for light polarised perpendicular to its layers. In our tests on four layered semiconductors, that index less the one within the layers was 0.2 to 0.6 too high, so a large birefringence may be half the real one, and a small one many times too small or of the wrong sign.", "The remaining notes are on the crystal's structure and ground state.", "The gap of a halide in r²SCAN+rVV10 is typically 25 to 35% too narrow, by our tests."], "caution": "Some of these results are doubtful; see the notes after them.", "values": {"refractive_index_at_long_wavelengths": 1.96, "electronic_permittivity": 3.83, "refractive_index_at_589_nm": 2.02, "refractive_index_at_589_nm_by_polarisation": {"across c": 2.04, "along c": 1.97}, "birefringence_at_long_wavelengths": 0.061, "birefringence_at_589_nm": 0.072, "abbe_number": 21, "onset_of_direct_absorption_at_1_per_μm_eV": 4.23, "onset_above_band_gap_eV": 0.21, "onset_of_direct_absorption_at_10_per_μm_eV": 4.37, "direct_absorption_at_589_nm_per_μm": 0, "efficiency_of_an_ideal_solar_cell_0.5_μm_thick_by_direct_absorption_percent": 0.0}, "structure": {"cell": {"a": 8.156, "c": 6.297}, "sites": [["Y", "3d", 0.161, 0.839, 0], ["Se", "1a", 0, 0, 0.2442], ["Br", "1b", "1/3", "2/3", 0.7384], ["Br", "3d", 0.4955, 0.5045, 0.2382], ["Br", "3d", 0.8358, 0.1642, 0.744]], "relaxed_in": "r²SCAN+rVV10", "starting_structure": "a calculated one from the Alexandria database"}, "ground_state": {"method": "r²SCAN+rVV10", "program": "dft", "energy_above_hull_meV_per_atom": 26, "magnetic_order": "none"}, "notes_on_the_results": {"notes": ["Every transition is moved up by 0.64 eV, which makes the least direct gap 4.02 eV, as in HSE06. That is also its band gap.", "The transition across r²SCAN+rVV10's least direct gap, at Γ, is weak: its Kane energy 2|p|²/m is 0.05 eV, as a mean over polarisations (0.08 across c and 0.00 along c). That is summed over the 2 transitions within about 0.03 eV of the lowest. The first transition at that point whose mean Kane energy is 1 eV or more lies 0.28 eV higher.", "The polarisations' onsets lie close together: their spread, from where one reaches 1 per μm to where all do, is 0.04 eV.", "Up to 11 eV, the mean ε₂, smoothed by 0.1 eV, has peaks of 2.6 at 4.6 eV, 4.6 at 6.0 eV, 5.1 at 7.3 eV and 5.7 at 8.6 eV.", "Spin–orbit coupling, which is left out, narrows the band gap by 0.08 eV, and may move the onsets by as much.", "The onsets share the error of HSE06's gap. In our tests on crystals other than halides to which it gave 4 to 6 eV, HSE06 missed 14 measured band gaps by 0.4 eV on average, nearly always too narrow, and 28 edges of absorption by as much, either way."]}, "run_times": {"this_property": ["HSE06 single point with band energies (11 atoms, 18 k-points, bands at 3 k-points): 13 s on 16 vCPUs (AMD EPYC).", "r²SCAN+rVV10 single point with independent-particle optics (11 atoms, 60 k-points, 127 bands, k·p interpolation between the k-points): 61 s on 4 vCPUs (Intel Xeon).", "r²SCAN+rVV10 single point with independent-particle optics (11 atoms, 60 k-points, 1 k-point for the optics, 41 empty bands): 44 s on 4 vCPUs (Intel Xeon).", "Together these used 10 vCPU-minutes."]}}